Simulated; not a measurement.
{"formula": "BaPd3P2", "space_group": "C2/m", "property": "orbital make-up of the electronic states", "method": {"name": "r²SCAN, with Löwdin's projections of the states", "program": "our DFT code", "known_error": "In our tests on 61 crystals, our DFT code and VASP agreed within 0.05 eV on a centre and 1 point on a share nine times in ten, but another choice of orbitals often changes a share by 10 to 60% of itself, and typically moves a centre by 0.1 eV, or by 0.3 for an early metal's d and 0.7 for a metal's p."}, "notes": ["Our DFT code projects the states on free atoms' orbitals, made orthogonal by Löwdin's method, and our own script averages over energy, so counts and shares are approximate.", "A shell's centre is the mean energy of the middle 80% of its filled states, over all its element's atoms, and its marks are the means around their 10% and 90% points. Its count includes its share of the bonds, so a formally empty shell has one too.", "Energies are from the Fermi level, and states are counted down to −12 eV, or −17 for Ba 5p and P 3p. A shell may have gaps between its marks, so its centre is a mean and needn't be a level. Weight in a distant band can pull a mark far out, and the centre too.", "Densities of states are of both spins, and are converged to about 5%, except beside narrow peaks and in dips. Those at the Fermi level are averaged over about 0.1 eV, so beside a steep edge they take in its tail.", "The rest of the states lies in shells that aren't named, such as most elements' outer s, or in no orbital, as between the atoms. Most metals' empty p shells aren't projected on, so their neighbours' counts and shares take in part of that weight.", "The empty d shell of Ba is projected on for the shares, and not for the counts.", "The d shell of Ba is wide enough to take in part of the neighbours' states, so its weight at the Fermi level can be too high.", "These states are calculated without spin–orbit coupling, which would split Ba 5p."], "values": {"filled_shells": {"Ba 5p": {"electrons_per_atom": 6.0, "centre_eV": -13.63, "lower_mark_eV": -14.1, "upper_mark_eV": -12.5}, "Pd 4d": {"electrons_per_atom": 9.2, "centre_eV": -3.55, "lower_mark_eV": -5.6, "upper_mark_eV": -1.7}, "P 3p": {"electrons_per_atom": 3.9, "centre_eV": -3.81, "lower_mark_eV": -6.0, "upper_mark_eV": -0.7}}, "states_at_the_fermi_level_per_eV_per_atom": 0.51, "mean_states_per_eV_per_atom_in_ranges_from_the_fermi_level": {"−1.5 to 0 eV": 0.5, "−0.3 to 0 eV": 0.53, "0 to 0.3 eV": 0.53, "0 to 1.5 eV": 0.43}, "shares_at_the_fermi_level_percent": {"P 3p": 39, "Pd 4d": 38, "Ba 5d": 11, "the rest": 12}, "states_at_the_fermi_level_per_eV_per_atom_of_its_element": {"Ba 5d": 0.34, "Pd 4d": 0.39, "P 3p": 0.6}}, "structure": {"cell": {"a": 14.989, "b": 4.144, "c": 8.305, "beta": 114.35}, "sites": [["Ba", "4i", 0.1382, 0, 0.0544], ["Pd", "4i", 0.0603, 0, 0.399], ["Pd", "4i", 0.3077, 0, 0.5822], ["Pd", "4i", 0.3987, 0, 0.338], ["P", "4i", 0.1879, 0, 0.6953], ["P", "4i", 0.4745, 0, 0.7605]], "relaxed_in": "r²SCAN", "starting_structure": "a calculated one from the Alexandria database"}, "ground_state": {"method": "r²SCAN", "program": "our DFT code", "energy_above_hull_meV_per_atom": 45, "magnetic_order": "none"}, "notes_on_the_results": {"notes": ["Within 1.5 eV of the Fermi level the density of states, per eV and atom and averaged over about 0.1 eV, is highest (0.62) at +0.40 eV. Within 1.5 eV of the Fermi level it is lowest (0.12) at the upper end of that range."]}, "run_times": {"this_property": ["Our DFT code, r²SCAN single point with density of states, 2 runs (12 atoms, 405 k-points, 2,601-point k-mesh for the density of states): 2.3 to 2.5 min each on 16 vCPUs (Intel Xeon).", "Of these, the runs added for the analysis of the shells (methods run: r²SCAN) used 40 vCPU-minutes.", "Of these, the runs added for the analysis of the Fermi level (methods run: r²SCAN) used 37 vCPU-minutes.", "A calculation may also rest on runs that weren't added for it."]}}